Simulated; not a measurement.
{"formula": "UPtSn", "space_group": "F-43m", "property": "orbital make-up of the electronic states", "method": {"name": "r²SCAN, with Löwdin's projections of the states", "program": "our DFT code", "known_error": "In our tests on 61 crystals, our DFT code and VASP agreed within 0.05 eV on a centre and 1 point on a share nine times in ten, but another choice of orbitals often changes a share by 10 to 60% of itself, and typically moves a centre by 0.1 eV, or by 0.3 for an early metal's d and 0.7 for a metal's p."}, "notes": ["Our DFT code projects the states on free atoms' orbitals, made orthogonal by Löwdin's method, and our own script averages over energy, so counts and shares are approximate.", "A shell's centre is the mean energy of the middle 80% of its filled states, over all its element's atoms, and its marks are the means around their 10% and 90% points. Its count includes its share of the bonds, so a formally empty shell has one too.", "Energies are from the Fermi level, and states are counted down to −12 eV, or −17 for U 6d, Sn 5s and Sn 5p. A shell may have gaps between its marks, so its centre is a mean and needn't be a level. Weight in a distant band can pull a mark far out, and the centre too.", "In reality the 5f states of U are much changed by spin–orbit coupling and by correlation, which are left out, so their figures are only a rough guide.", "Densities of states are of both spins, and are converged to about 5%, except beside narrow peaks and in dips. Those at the Fermi level are averaged over about 0.1 eV, so beside a steep edge they take in its tail.", "The rest of the states lies in shells that aren't named, such as most elements' outer s, or in no orbital, as between the atoms. Most metals' empty p shells aren't projected on, so their neighbours' counts and shares take in part of that weight.", "The d shell of U is wide enough to take in part of the neighbours' states, so its weight in the filled states and at the Fermi level can be too high.", "These states are calculated without spin–orbit coupling, which would split Pt 5d and Sn 5p.", "The remaining notes are on the crystal's structure and ground state.", "A partly filled 5f shell has several states in r²SCAN, and a calculation can end in one that is up to 0.1 eV per atom above the lowest, with another gap and another ranking of the magnetic orders. In our tests, r²SCAN's volumes for metals with moments on uranium ran from 4% too small to 7% too large.", "DFT can miss strong correlation in the 5f bands of uranium, so the real states at the Fermi level may be quite different.", "r²SCAN can give a metal moments that are too large, or that the real one lacks, and can choose the wrong order."], "caution": "The crystal's structure or ground state is in some doubt; see the notes after the results.", "values": {"filled_shells": {"U 6d": {"electrons_per_atom": 2.8, "centre_eV": -2.77, "lower_mark_eV": -6.7, "upper_mark_eV": -0.6}, "U 5f": {"electrons_per_atom": 2.8, "centre_eV": -0.97, "lower_mark_eV": -3.2, "upper_mark_eV": -0.5}, "Pt 5d": {"electrons_per_atom": 8.7, "centre_eV": -3.86, "lower_mark_eV": -4.7, "upper_mark_eV": -2.4}, "Sn 5s": {"electrons_per_atom": 1.3, "centre_eV": -7.44, "lower_mark_eV": -8.6, "upper_mark_eV": -2.7}, "Sn 5p": {"electrons_per_atom": 2.7, "centre_eV": -2.49, "lower_mark_eV": -5.0, "upper_mark_eV": -0.6}}, "states_at_the_fermi_level_per_eV_per_atom": null, "mean_states_per_eV_per_atom_in_ranges_from_the_fermi_level": {"−1.5 to 0 eV": 1.17, "−0.3 to 0 eV": 0.13, "0 to 0.3 eV": 2.21, "0 to 1.5 eV": 1.74}, "shares_at_the_fermi_level_percent": {"U 5f": 87, "U 6d": 7, "Pt 5d": 3, "Sn 5p": 3, "the rest": 1}, "states_at_the_fermi_level_per_eV_per_atom_of_its_element": null}, "structure": {"cell": {"a": 6.665}, "sites": [["U", "4a", 0, 0, 0], ["Pt", "4c", 0.25, 0.25, 0.25], ["Sn", "4b", 0.5, 0.5, 0.5]], "relaxed_in": "r²SCAN", "starting_structure": "a measured one from the Crystallography Open Database"}, "ground_state": {"method": "r²SCAN", "program": "our DFT code", "energy_above_hull_meV_per_atom": 0, "magnetic_order": "antiferromagnetic"}, "notes_on_the_results": {"notes": ["No value is given for the states at the Fermi level, since the states vary too steeply with energy there for an average to describe them.", "Within 1.5 eV of the Fermi level the density of states, per eV and atom and averaged over about 0.1 eV, is highest (4.04) at +1.35 eV. Unaveraged, it is under 0.002, as in a gap or a very light band, from about +0.33 to +0.58 eV.", "The remaining notes are on the crystal's structure and ground state.", "The ground state's moments on uranium are the spins alone, without the orbital moments that spin–orbit coupling brings. The real moments on uranium, and their order, may be quite different, and in many such metals they vanish.", "In its magnetic order, a distortion strains the crystal by up to 0.3%, which is averaged out in the structure that is given."]}, "run_times": {"this_property": ["Our DFT code, r²SCAN single point with density of states (12 atoms, 6×6×6 k-mesh, 11×11×11 k-mesh for the density of states, spin-polarised): 95 s on 16 vCPUs (AMD EPYC)."]}}